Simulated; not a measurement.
{"formula": "Ge2VF8", "space_group": "P-1", "property": "band gap", "method": {"name": "HSE06, without phonons or spin–orbit coupling", "program": "dft", "known_error": "In our tests on 44 magnetic insulators of 3d metals, HSE06 missed the measured gap, mostly an edge of absorption, by 0.7 eV on average, and was usually too wide."}, "notes": ["Whether the gap is direct is judged in the zone of the magnetic cell, which is twice as large as the crystal's primitive cell and folds its bands.", "Excitations within a partly filled d shell can absorb light far below this gap.", "The remaining notes are on the crystal's structure and ground state.", "r²SCAN+U+rVV10 can choose the wrong magnetic order, or give one to a crystal that really has none.", "A U can give moments to a compound with one d electron that really has none, as it does the metal SrVO₃, and VO₂, whose ions really pair."], "caution": "The crystal's structure or ground state is in some doubt; see the notes after the results.", "values": {"band_gap_eV": 2.59, "gap_type": "indirect, but nearly direct", "least_direct_gap_eV": 2.6, "sizes_of_the_largest_moments_within_atomic_spheres_μB": {"V": 0.77}}, "structure": {"cell": {"a": 4.808, "b": 5.284, "c": 7.198, "alpha": 109.69, "beta": 104.24, "gamma": 97.15}, "sites": [["Ge", "2i", 0.228, 0.6832, 0.3668], ["V", "1a", 0, 0, 0], ["F", "2i", 0.1865, 0.9331, 0.8144], ["F", "2i", 0.2243, 0.7986, 0.1329], ["F", "2i", 0.2871, 0.335, 0.1695], ["F", "2i", 0.3755, 0.2146, 0.5376]], "relaxed_in": "r²SCAN+U+rVV10 (U = 1 eV on V)", "starting_structure": "a calculated one from the Alexandria database"}, "ground_state": {"method": "r²SCAN+U+rVV10", "program": "dft", "energy_above_hull_meV_per_atom": 121, "band_gap_eV": 1.58, "magnetic_order": "antiferromagnetic", "kind_of_order_is_decided_in_this_method": false}, "notes_on_the_results": {"notes": ["The remaining notes are on the crystal's structure and ground state.", "The crystal's relaxation began in space group C2/m with 11 atoms in the primitive cell, and didn't keep that symmetry.", "The magnetic order is undecided, since the lowest states are too close to rank with confidence."]}, "run_times": {"this_property": ["HSE06 single point with band energies (22 atoms, 24 k-points, bands at 5 k-points, spin-polarised): 49 s on 16 vCPUs (AMD EPYC)."]}}